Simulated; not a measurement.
{"formula": "Ge2TeSe", "space_group": "R3m", "property": "point defect", "of": {"defect": "Ge vacancy", "site": ["Ge", "3a", 0, 0, 0.17]}, "method": {"name": "HSE06 supercell at one k-point, with the atoms held where r²SCAN+rVV10 left them after a search in PBEsol, and corrected for its size", "program": "VASP 6.6.1, with our DFT code for the band gap and the permittivities, and pydefect 0.10.1 for the correction", "known_error": "This sort of defect wasn't checked systematically, but donors' levels deeper than 0.1 eV were 0.3 eV from measured ones on average, and anion vacancies' 0.5 eV."}, "notes": ["Charges from +2 to −2 were calculated, in a supercell of 48 atoms whose images lie 11.4 Å apart. There, at one mean-value k-point, away from Γ, VASP relaxed 24 defect structures with PBEsol, and then, with r²SCAN+rVV10, the best at each charge that the defect held. A relaxation stops, often at its first step in the second functional, once it is predicted to gain under 4 meV more in the first or 8 meV in the second, and that gain is counted. One that runs out of steps may have up to 50 meV left. The size correction (after Kumagai and Oba) uses a static permittivity of 16 to 26 by axis. Of two sites it is on the one that is lowest at a charge of −2, by 0.28 eV in PBEsol. Its other charges were started only there, and on another site its levels may differ.", "At a charge of 0 or above, the vacancy's holes can bond the anions around it in many ways. So further starting structures brought those anions together, or moved one towards the empty site. The most promising new structures, if any, were also relaxed in r²SCAN+rVV10, and count where it finds them clearly lower. A still lower one isn't ruled out.", "A shallow level's depth isn't the hybrid's own, since the model takes its mass and permittivity from the study in r²SCAN.", "The remaining notes are on the crystal's structure and ground state.", "With spin–orbit coupling a gap in r²SCAN+rVV10 is usually too narrow, so it needn't be nearer the real one than the gap without."], "caution": "The crystal's structure or ground state is in some doubt; see the notes after the results.", "values": {"host_band_gap_eV": 0.45, "stable_charges": [0, -1, -2], "transition_levels": [{"charges": "0/-1", "above_valence_band_eV": 0.01, "below_conduction_band_eV": 0.44, "kind": "shallow acceptor"}, {"charges": "-1/-2", "above_valence_band_eV": 0.04, "below_conduction_band_eV": 0.41, "kind": "shallow acceptor"}]}, "structure": {"cell": {"a": 3.941, "c": 23.933}, "sites": [["Ge", "3a", 0, 0, 0], ["Ge", "3a", 0, 0, 0.17], ["Te", "3a", 0, 0, 0.5681], ["Se", "3a", 0, 0, 0.3864]], "relaxed_in": "r²SCAN+rVV10", "starting_structure": "a calculated one from the Alexandria database"}, "ground_state": {"method": "r²SCAN+rVV10", "program": "our DFT code", "energy_above_hull_meV_per_atom": 85, "magnetic_order": "none"}, "notes_on_the_results": {"notes": ["VASP then ran HSE06 on three of the defect's structures and on the perfect cell, with the atoms held. Those are the states that were stable in r²SCAN or might become so, and the hybrid hasn't tested any other charge. The valence-band top is the perfect cell's highest level, moved by r²SCAN's step from its k-point to the true top, and the gap of 0.5 eV is HSE06's by our DFT code. These values leave out spin–orbit coupling, which narrows the ground state's gap by 0.14 eV.", "As the Fermi level rises through the gap, the defect's charge goes from 0 to −1, then −2. (0/−1) is shallow: no deeper state of its hole was found, and a hydrogen-like model with a calculated band mass of 0.4 free-electron masses binds it by roughly 0.011 eV. (−1/−2) is shallow: no deeper state of its hole was found, and a hydrogen-like model with a calculated band mass of 0.4 free-electron masses binds it by roughly 0.044 eV. No positive state was found to be stable in the gap.", "Counting from the valence-band top, the study from r²SCAN+rVV10's energies, in the same gap, has (0/−1) shallow, about 0.011 eV from the valence-band top by a hydrogen-like model; (−1/−2) shallow, about 0.044 eV from the valence-band top by a hydrogen-like model.", "At a charge of −2, its 3 nearest Te (at first 2.75 Å away) move about 0.1 Å inwards.", "The remaining notes are on the crystal's structure and ground state.", "Another structure of this formula, one from the Materials Project in space group R-3m, whose strongest bonds, judged by their lengths, form a three-dimensional network, lies 11 meV per atom below the crystal.", "In r²SCAN+rVV10, a gap as narrow as this crystal's is often half the real one, or less."]}, "run_times": {"this_property": ["Our DFT code, r²SCAN single point, 2 runs (4 atoms): 5 s (100 k-points) and 7 s (432 k-points) on 4 vCPUs (AMD EPYC).", "Our DFT code, r²SCAN single point with band energies, 6 runs (4 atoms, 256 k-points): from 6 s (bands at 23 k-points) to 10 s (bands at 152 k-points) on 4 vCPUs (AMD EPYC), summing to 45 s.", "Our DFT code, HSE06 single point with band energies (4 atoms, 196 k-points, bands at 6 k-points): 80 s on 16 vCPUs (AMD EPYC).", "Our DFT code, r²SCAN DFPT Γ-point phonons, permittivity and Born charges with their ground state (4 atoms, 256 k-points, 864-point k-mesh for the density and further k-points of its own for the field's response): 37 s on 16 vCPUs (AMD EPYC).", "pydefect, finite-size charge corrections, 20 runs: 2 to 3 s each on 4 vCPUs (AMD EPYC), summing to 48 s.", "Its runs, timed or not, include those on the perfect crystal, and the semilocal search for the defect's structures."]}}